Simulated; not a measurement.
{"formula": "KHSeO3", "space_group": "P-1", "property": "orbital make-up of the electronic states", "method": {"name": "r²SCAN, with Löwdin's projections of the states", "program": "our DFT code", "known_error": "In our tests on 61 crystals, our DFT code and VASP agreed within 0.05 eV on a centre and 1 point on a share nine times in ten, but another choice of orbitals often changes a share by 10 to 60% of itself, and typically moves a centre by 0.1 eV, or by 0.3 for an early metal's d and 0.7 for a metal's p."}, "notes": ["Our DFT code projects the states on free atoms' orbitals, made orthogonal by Löwdin's method, and our own script averages over energy, so counts and shares are approximate.", "A shell's centre is the mean energy of the middle 80% of its filled states, over all its element's atoms, and its marks are the means around their 10% and 90% points. Its count includes its share of the bonds, so a formally empty shell has one too.", "Energies are from the valence-band top, and states are counted down to −12 eV, or −17 for K 3p. A shell may have gaps between its marks, so its centre is a mean and needn't be a level. Weight in a distant band can pull a mark far out, and the centre too.", "The shares of the highest filled and the lowest empty state are means over any states that are degenerate with them. Those within 0.3 eV can differ, since a flatter band nearby can outweigh that state.", "The rest of the states lies in shells that aren't named, such as most elements' outer s, or in no orbital, as between the atoms. Most metals' empty p shells aren't projected on, so their neighbours' counts and shares take in part of that weight.", "These states are calculated without spin–orbit coupling, which would split Se 4p.", "The remaining notes are on the crystal's structure and ground state.", "The gap in r²SCAN is typically 20 to 30% too narrow, by our tests."], "caution": "Some of these results are doubtful; see the notes after them.", "structure": {"cell": {"a": 5.001, "b": 5.723, "c": 6.697, "alpha": 109.57, "beta": 107.19, "gamma": 91.27}, "sites": [["K", "2i", 0.1401, 0.3606, 0.2755], ["H", "2i", 0.2391, 0.8992, 0.4524], ["Se", "2i", 0.4439, 0.1764, 0.8251], ["O", "2i", 0.2226, 0.8471, 0.1795], ["O", "2i", 0.2625, 0.8876, 0.602], ["O", "2i", 0.3449, 0.3955, 0.7177]], "relaxed_in": "r²SCAN", "starting_structure": "a calculated one from the Materials Project"}, "values": {"filled_shells": {"K 3p": {"electrons_per_atom": 6.0, "centre_eV": -11.45, "lower_mark_eV": -11.6, "upper_mark_eV": -11.2}, "H 1s": {"electrons_per_atom": 0.4, "centre_eV": -6.61, "lower_mark_eV": -10.9, "upper_mark_eV": -2.6}, "Se 4p": {"electrons_per_atom": 2.2, "centre_eV": -4.6, "lower_mark_eV": -7.5, "upper_mark_eV": -1.5}, "O 2p": {"electrons_per_atom": 4.9, "centre_eV": -2.55, "lower_mark_eV": -6.6, "upper_mark_eV": -0.7}}, "shares_within_0.3_eV_of_the_valence_band_top_percent": {"O 2p": 76, "Se 4p": 11, "the rest": 12}, "shares_within_0.3_eV_of_the_conduction_band_bottom_percent": {"Se 4p": 49, "O 2p": 25, "H 1s": 2, "the rest": 24}, "shares_of_the_highest_filled_state_percent": {"O 2p": 75, "Se 4p": 12, "the rest": 14}, "shares_of_the_lowest_empty_state_percent": {"Se 4p": 48, "O 2p": 23, "H 1s": 2, "the rest": 27}}, "ground_state": {"method": "r²SCAN", "program": "our DFT code", "energy_above_hull_meV_per_atom": 0, "magnetic_order": "none"}, "notes_on_the_results": {"notes": ["What a shell has below the lowest energy that is counted, as in the 2s bands of N, O and F, is left out, so its count can be short. That limit may run through a band here, so the marks and centres of H 1s may depend on it.", "The highest energy at which K 3p holds most of the states is −11.33 eV, and the next band begins 0.30 eV above that."]}, "run_times": {"this_property": ["Our DFT code, r²SCAN single point with density of states (12 atoms, 150 k-points, 1,320-point k-mesh for the density of states): 29 s on 16 vCPUs (AMD EPYC)."]}}